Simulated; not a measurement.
{"formula": "Pd5Ga2Sn", "space_group": "I4/mcm", "property": "optical response and colour of a metal", "method": {"name": "r²SCAN", "program": "dft", "known_error": "In our tests on 21 metals, its reflectance near 633 nm missed the measured one by 4 percentage points in the median, but by 19 to 28 in copper, TiN and AuAl₂, and in an earlier test by 38 in VN."}, "notes": ["The spectrum is that of independent particles, without local fields or spin–orbit coupling. The free electrons' damping isn't calculated, but taken as 0.1 eV. The transitions between bands are smeared by 0.1 eV, and their lifetimes, which would smooth peaks and dips, are left out.", "A reflectance is a flat surface's at normal incidence, and the colour is that of its mirror reflection in daylight. They and ε are means over polarisations. The film is free-standing and has that mean ε, and the sunlight is AM1.5G. The sphere is far smaller than the wavelength, and a value for a range is a mean over photon energy. The dip is the lowest clear local minimum from 390 to 750 nm, and its place is only rough.", "The lowest plasmon is taken as the first energy at which ε₁ rises through zero with an ε₂ under 2, or under 5 if that zero is sharp."], "values": {"unscreened_plasma_energy_of_free_electrons_eV": 4.82, "least_unscreened_plasma_energy_over_polarisations_eV": 4.35, "polarisation_of_plasmon_and_onset": "across c", "lowest_plasmon_eV": null, "interband_onset_eV": null, "reflectance_percent": {"450 nm": 54, "550 nm": 58, "633 nm": 55, "650 nm": 53}, "permittivity_at_633_nm": {"ε1": 0.98, "ε2": 23}, "dip_in_reflectance": {"wavelength_nm": 740, "reflectance_percent": 48}, "interband_ε2": {"0.5 eV": 54, "0.75 eV": 38, "1 eV": 30, "1.25 eV": 17, "1.5 eV": 14, "2 eV": 23, "3 eV": 8.5, "5 eV": 7.3}, "colour_CIELAB": {"L*": 81, "a*": -3, "b*": 4, "C*": 5}, "sunlight_absorbed_by_an_opaque_piece_percent": 40, "daylight_through_a_10_nm_film_percent": 23, "width_of_hyperbolic_range_eV": 0.0, "absorption_of_a_small_sphere_in_water_um2_per_um3": {"400 to 700 nm": 20, "700 to 1350 nm": 7.1}, "mean_interband_ε2_from_800_to_2500_nm": 29}, "structure": {"cell": {"a": 6.785, "c": 10.837}, "sites": [["Pd", "4c", 0, 0, 0], ["Pd", "16l", 0.1536, 0.6536, 0.1499], ["Ga", "8h", 0.3556, 0.8556, 0], ["Sn", "4a", 0, 0, 0.25]], "relaxed_in": "r²SCAN", "starting_structure": "a calculated one from the Alexandria database"}, "ground_state": {"method": "r²SCAN", "program": "dft", "energy_above_hull_meV_per_atom": 44, "magnetic_order": "none"}, "notes_on_the_results": {"notes": ["The free electrons' plasma energy is 4.82 eV (5.0 across c and 4.3 along c). The plasmon is given for light polarised across c, where the crystal conducts best. That polarisation's ε₁ first rises through zero at 1.65 eV, but with an ε₂ of 16 that is too damped to count as a plasmon. That polarisation has no plasmon up to 24 eV.", "Up to 8 eV, the mean ε₂ of the transitions between bands has a local peak of 23 at 2.0 eV. For light polarised across c, the ε₂ of the transitions between bands is already over 1 at 0.3 eV, the lowest energy that is looked at, so no onset is given.", "Between 0.5 and 5 eV, a small sphere of it in water absorbs with its most prominent peak at 1.56 eV, where its cross-section for each volume is 11 μm² per μm³ and ε is −0.95 + 13i for the polarisation that absorbs most. By 5 eV that cross-section has risen further, to 50. The sphere's plasmon needs ε₁ near −3.5 and a small ε₂.", "From 7.23 eV to 7.32 eV, ε₁ is negative for one polarisation and positive for another, and that is the widest of several such stretches. But to count as hyperbolic it has to be larger in size than ε₂ in both, and no such range is 0.05 eV wide. Within that stretch it comes nearest at 7.28 eV, where ε is 0.15 + 5.8i across c and −0.03 + 5.6i along c."]}, "run_times": {"this_property": ["r²SCAN single point with independent-particle optics (16 atoms, 245 k-points, 259 bands, k·p interpolation between the k-points): 4.3 min on 4 vCPUs (Intel Xeon)."]}}